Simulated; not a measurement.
{"formula": "ScAlN2", "space_group": "Pmc2_1", "property": "core-level binding energy in X-ray photoemission", "of": {"line": "Al 2p3/2"}, "method": {"name": "HSE06 without the valence electrons' spin–orbit coupling, with a core electron taken out of one atom in a supercell of 64 atoms, and the valence electrons relaxed (ΔSCF)", "program": "dft", "known_error": "In our tests without moments, this calculation in HSE06 missed 25 measured lines of B to Ti by 0.45 eV on average, mostly on the low side."}, "notes": ["The hole leaves the supercell charged. The DFT code adds 0.42 eV for its periodic images, with the electrons' permittivity of 5.2 to 5.6 that it gives in r²SCAN.", "Counted from the valence band's top, an energy tells as much of that top as of the atom's charge, and a spectrum that is counted from the Fermi level would lie higher.", "The energies are the calculation's own, with no measured line to set their scale. In the supercell, the DFT code's search for a lower state of the electrons was off. Satellites, vibrations and surfaces are left out.", "The remaining notes are on the crystal's structure and ground state.", "The gap in r²SCAN is typically 20 to 30% too narrow, by our tests."], "structure": {"cell": {"a": 3.323, "b": 5.904, "c": 4.952}, "sites": [["Sc", "2a", 0, 0.1755, 0], ["Al", "2b", 0.5, 0.3403, 0.4814], ["N", "2a", 0, 0.1831, 0.5643], ["N", "2b", 0.5, 0.3594, 0.1015]], "relaxed_in": "r²SCAN", "starting_structure": "an ordered model of a disordered alloy, made by putting other elements into a structure from the Materials Project or the Crystallography Open Database and relaxing it with the learned potential PET-OMat"}, "values": {"binding_energy_from_the_valence_band_top_eV": 70.95, "counted_from": "the valence band's top"}, "ground_state": {"method": "r²SCAN", "program": "dft", "energy_above_hull_meV_per_atom": 197, "magnetic_order": "none"}, "notes_on_the_results": {"notes": ["The same calculation in plain r²SCAN gives 73.13 eV. Part of that difference is the core's own, and alike in all of the element's crystals.", "The remaining notes are on the crystal's structure and ground state.", "Another structure of this formula, one from the Materials Project in space group Pna2_1, lies 20 meV per atom below the crystal."]}, "run_times": {"this_property": ["HSE06 single point (8 atoms, 64 k-points): 11 s on 16 vCPUs (AMD EPYC).", "r²SCAN DFPT permittivity and Born charges with their ground state (8 atoms, 90 k-points, further k-points of its own for the field's response): 16 s on 4 vCPUs (AMD EPYC).", "pydefect, image-charge correction: 3 s on 4 vCPUs (Intel Xeon).", "HSE06 ΔSCF core-level binding energy from a ground state and a spin-polarised core-hole run (64 atoms, 8 k-points): 21 min on 16 vCPUs (AMD EPYC).", "r²SCAN single point (8 atoms, 64 k-points): 6 s on 4 vCPUs (AMD EPYC).", "r²SCAN ΔSCF core-level binding energy from a ground state and a spin-polarised core-hole run (64 atoms, 8 k-points): 43 s on 16 vCPUs (AMD EPYC).", "Together these used 5.9 vCPU-hours."]}}